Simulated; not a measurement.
{"material": "amorphous Al₄₅B₂₅Ba₂₁Si₉ oxide", "family": "silicate glasses and oxynitrides", "design": {"base": "Al", "second": "Ba", "second_percent": 21, "third": "B", "third_percent": 25, "fourth": "Si", "fourth_percent": 9, "nitrogen": 0}, "nominal_atomic_percent": {"Al": 18.44, "B": 10.25, "Ba": 8.61, "O": 59.02, "Si": 3.69}, "method": "One cell of this glass, which learned potentials quenched from the melt and DFT then relaxed. One cell's values scatter about the glass's. Springs kept the hot anions from pairing. So fast a quench leaves more disorder than a real glass has, and the composition may really crystallise or unmix. VASP then calculated the cells in r²SCAN+rVV10 at one k-point, without spin. A cell counts as relaxed if no force is over 0.15 eV/Å. A learned potential proposes how the ions follow a strain or a field, and directions in which it slides are pinned. That can leave one cell's modulus a fifth too high. The moduli are Voigt's averages, an upper bound. Neighbours are counted within 1.32 times the cation's usual distance to its three nearest anions, and their means are over the cations. The mean bond length averages each kind of bond's median. The formation energy is from the elements' crystals and molecules, whose runs had their own cutoff and k-meshes, with no correction. The electrons' responses are plain r²SCAN's. The spectrum is of independent electrons on a finer mesh, with the empty bands raised by HSE06's shift. Tauc's line is fitted where α is 30,000 to 200,000 per cm, and no gap is given where it ends well below the cells' lowest transitions. The index is at 633 nm, from ε∞ in a finite field, with that spectrum's dispersion.", "check_against_measurements": {"summary": "Against measurements on dense films and bulk glasses of oxides and oxynitrides, this method's mean error, and its root-mean-square error in a change, were: density 1% low and 5% (45 cases); Young's modulus 18% low and 21% (29 cases); index 1% high and 3% (34 cases); dielectric constant κ 3% low and 37% (76 cases); Tauc gap 13% low and 23% (31 cases, and 1 with no value). Over amorphous materials of all sorts, they were 1% high and 2% for 50 bond lengths, and 1% high and 13% for 53 coordination numbers. No formation energy or thermal conductivity was compared.", "properties": {"density": {"bar": "met", "least_change_taken_as_resolved": "12%"}, "Young's modulus": {"bar": "missed, with an error in a change of 21% (23% among films), against a bar of 11% and 64% for predicting no change", "least_change_taken_as_resolved": "26%"}, "refractive index": {"bar": "missed, with an error in a change of 4.1% among films, against a bar of 3.5% and 19% for predicting no change", "least_change_taken_as_resolved": "7%"}, "dielectric constant κ": {"bar": "missed, with an error in a change of 37% (45% among films), against a bar of 15% and 90% for predicting no change", "least_change_taken_as_resolved": "45%"}, "Tauc gap": {"bar": "missed, with an error in a change of 23%, against a bar of 9% and 39% for predicting no change", "least_change_taken_as_resolved": "26%"}, "mean bond length": {"bar": "missed, with an error in a change of 2.7% among films, against a bar of 2% and 22% for predicting no change", "least_change_taken_as_resolved": "4%"}, "mean coordination number": {"bar": "missed, with an error in a change of 13% (15% among films), against a bar of 10% and 69% for predicting no change", "least_change_taken_as_resolved": "17%"}}}, "atoms_in_the_cell": {"Al": 19, "B": 11, "Ba": 9, "O": 60, "Si": 3}, "density_g_per_cm3": 3.32, "youngs_modulus_gpa": 60.794, "mean_coordination": 4.667, "mean_bond_length_angstrom": 2.077, "formation_energy_ev_per_atom": -3.073, "bulk_modulus_gpa": 51.687, "shear_modulus_gpa": 23.311, "failures": [], "structure_from_the_learned_potential": {"cubic_cell_side_angstrom": 11.337, "positions_angstrom": {"Al": [[10.452, 7.527, 2.923], [4.766, 5.181, 4.72], [10.485, 10.864, 8.794], [8.909, 9.052, 5.139], [4.804, 2.823, 2.73], [3.78, 8.23, 8.908], [7.292, 3.268, 0.739], [10.268, 6.105, 6.761], [7.456, 11.144, 5.551], [0.332, 1.811, 10.556], [0.761, 8.217, 5.288], [2.003, 3.142, 1.371], [10.034, 3.601, 8.763], [0.199, 5.196, 1.23], [7.815, 2.493, 7.179], [10.638, 10.963, 5.679], [0.094, 2.072, 3.61], [8.755, 1.318, 10.219], [2.036, 8.958, 2.531]], "B": [[10.059, 2.76, 1.222], [2.661, 8.553, 10.97], [6.093, 0.383, 3.071], [6.753, 0.465, 0.679], [10.668, 8.098, 8.825], [3.969, 2.576, 9.439], [1.357, 10.84, 4.206], [10.254, 3.341, 5.996], [6.283, 6.982, 8.657], [4.465, 7.46, 2.731], [3.007, 6.679, 6.586]], "Ba": [[2.166, 11.096, 7.965], [1.556, 5.336, 9.409], [4.499, 5.418, 0.468], [6.27, 10.546, 8.778], [8.552, 4.411, 3.575], [4.884, 8.764, 5.427], [7.48, 8.886, 1.562], [1.707, 5.059, 4.159], [3.37, 0.164, 0.721]], "O": [[6.447, 5.495, 5.069], [6.361, 3.474, 2.166], [4.952, 1.053, 2.861], [5.467, 7.796, 9.349], [0.385, 0.255, 9.775], [7.075, 0.962, 6.793], [3.067, 9.526, 10.054], [11.268, 6.31, 11.256], [9.362, 4.883, 9.664], [1.936, 4.971, 1.331], [2.994, 7.303, 10.522], [9.057, 10.929, 4.867], [2.347, 7.519, 5.732], [1.585, 10.022, 5.277], [9.054, 2.729, 5.926], [11.229, 6.606, 5.429], [7.444, 9.42, 6.098], [10.688, 5.805, 2.637], [3.791, 3.012, 1.343], [4.156, 1.337, 9.234], [4.332, 3.636, 4.17], [11.165, 9.265, 8.395], [7.032, 4.06, 7.22], [3.682, 5.606, 6.06], [8.709, 2.391, 8.763], [4.248, 6.309, 3.456], [3.03, 6.93, 7.926], [2.079, 8.904, 0.806], [10.477, 4.26, 7.085], [10.752, 0.304, 7.23], [10.098, 2.136, 2.521], [8.954, 8.035, 3.733], [1.86, 10.668, 2.968], [0.361, 0.488, 4.459], [7.063, 0.357, 2.039], [3.659, 8.553, 3.028], [5.442, 7.531, 1.815], [4.17, 9.48, 7.66], [0.214, 3.046, 9.305], [1.578, 2.65, 3.003], [6.103, 6.659, 7.326], [8.577, 6.132, 6.38], [10.098, 8.252, 1.318], [10.586, 9.15, 5.7], [10.882, 6.897, 8.196], [3.774, 3.805, 9.604], [7.28, 1.592, 11.296], [11.15, 3.234, 4.995], [10.023, 1.752, 0.011], [6.095, 10.843, 0.06], [6.331, 11.006, 4.2], [8.914, 3.621, 1.131], [0.73, 8.149, 3.421], [9.894, 8.153, 9.983], [6.921, 4.502, 10.879], [11.274, 3.512, 0.924], [7.405, 6.484, 9.231], [1.798, 1.933, 0.1], [8.876, 11.085, 9.515], [8.57, 6.529, 0.205]], "Si": [[10.024, 7.313, 0.011], [7.081, 5.541, 6.573], [8.066, 5.514, 10.332]]}}, "structure_relaxed_by_dft": {"cubic_cell_side_angstrom": 11.335, "positions_angstrom": {"Al": [[10.429, 7.524, 2.876], [4.781, 5.174, 4.68], [10.519, 10.839, 8.83], [8.884, 8.938, 5.196], [4.821, 2.81, 2.755], [3.761, 8.253, 8.916], [7.276, 3.267, 0.735], [10.267, 6.089, 6.768], [7.535, 11.106, 5.531], [0.338, 1.85, 10.572], [0.673, 8.132, 5.32], [2.035, 3.152, 1.352], [10.019, 3.605, 8.755], [0.209, 5.204, 1.163], [7.816, 2.492, 7.143], [10.752, 10.786, 5.715], [0.066, 2.128, 3.602], [8.761, 1.32, 10.189], [2.021, 8.936, 2.581]], "B": [[10.043, 2.788, 1.186], [2.654, 8.555, 10.993], [6.143, 0.387, 3.057], [6.765, 0.493, 0.647], [10.693, 8.084, 8.834], [3.983, 2.561, 9.54], [1.239, 10.884, 4.186], [10.239, 3.361, 5.972], [6.268, 6.997, 8.663], [4.467, 7.455, 2.722], [2.996, 6.734, 6.567]], "Ba": [[2.179, 11.154, 7.989], [1.576, 5.335, 9.375], [4.504, 5.457, 0.469], [6.281, 10.551, 8.757], [8.572, 4.449, 3.545], [4.961, 8.69, 5.477], [7.506, 8.957, 1.583], [1.721, 5.08, 4.101], [3.381, 0.148, 0.719]], "O": [[6.447, 5.534, 5.057], [6.382, 3.452, 2.192], [4.98, 1.04, 2.882], [5.454, 7.824, 9.349], [0.394, 0.287, 9.802], [7.105, 0.948, 6.744], [3.064, 9.544, 10.086], [11.253, 6.329, 11.202], [9.327, 4.873, 9.656], [1.948, 4.973, 1.259], [2.967, 7.312, 10.505], [9.145, 10.787, 4.895], [2.298, 7.605, 5.773], [1.244, 10.057, 5.307], [9.046, 2.733, 5.884], [11.261, 6.474, 5.421], [7.422, 9.393, 6.115], [10.708, 5.814, 2.576], [3.817, 3.021, 1.366], [4.185, 1.316, 9.37], [4.345, 3.6, 4.211], [11.282, 9.248, 8.522], [7.041, 4.07, 7.198], [3.683, 5.702, 5.967], [8.709, 2.383, 8.729], [4.312, 6.218, 3.326], [3.068, 6.933, 7.914], [2.098, 8.879, 0.858], [10.442, 4.254, 7.088], [10.788, 0.214, 7.241], [10.073, 2.205, 2.507], [8.948, 7.985, 3.732], [1.877, 10.647, 3.028], [0.29, 0.552, 4.408], [7.091, 0.409, 2.004], [3.606, 8.469, 3.13], [5.424, 7.648, 1.8], [4.149, 9.499, 7.655], [0.207, 3.065, 9.3], [1.558, 2.686, 2.975], [6.095, 6.672, 7.326], [8.573, 6.175, 6.394], [10.09, 8.261, 1.285], [10.492, 8.941, 5.886], [10.91, 6.893, 8.179], [3.785, 3.799, 9.642], [7.277, 1.615, 11.249], [11.138, 3.301, 4.968], [10.01, 1.755, 0.007], [6.105, 10.85, 0.051], [6.431, 10.977, 4.158], [8.902, 3.658, 1.078], [0.674, 8.155, 3.447], [9.814, 8.117, 9.93], [6.881, 4.5, 10.882], [11.271, 3.519, 0.86], [7.374, 6.472, 9.24], [1.837, 1.955, 0.078], [8.895, 11.068, 9.524], [8.544, 6.519, 0.217]], "Si": [[9.988, 7.313, 11.313], [7.08, 5.559, 6.566], [8.037, 5.502, 10.337]]}}, "run_times": ["melt and quench on the learned potential PET-MAD-S 1.6 (with VASP's single points, to correct its pressure), 6 runs (97 to 102 atoms): 6,298 to 9,281 s each on 4 vCPUs (AMD EPYC).", "r²SCAN+rVV10 relaxation in VASP, 6 runs (97 to 102 atoms): 305 to 1,896 s each on 16 vCPUs (AMD EPYC, Intel Xeon).", "r²SCAN response to a field in VASP, 4 runs (97 to 100 atoms): 1,026 to 2,174 s each on 16 vCPUs (AMD EPYC, Intel Xeon).", "r²SCAN+rVV10 force constants in VASP, 4 runs (97 to 100 atoms): 617 to 788 s each on 16 vCPUs (AMD EPYC).", "r²SCAN+rVV10 elastic constants in VASP, 6 runs (97 to 102 atoms): 808 to 1,312 s each on 16 vCPUs (AMD EPYC).", "HSE06 levels in VASP, 4 runs (97 to 100 atoms): 139 to 230 s each on 16 vCPUs (AMD EPYC, Intel Xeon).", "r²SCAN optical spectrum in VASP, 4 runs (97 to 100 atoms): 572 to 732 s each on 16 vCPUs (AMD EPYC)."]}